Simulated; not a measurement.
{"formula": "Sc2ZrInB", "space_group": "P4/mmm", "property": "orbital make-up of the electronic states", "method": {"name": "r²SCAN, with Löwdin's projections of the states", "program": "our DFT code", "known_error": "In our tests on 61 crystals, our DFT code and VASP agreed within 0.05 eV on a centre and 1 point on a share nine times in ten, but another choice of orbitals often changes a share by 10 to 60% of itself, and typically moves a centre by 0.1 eV, or by 0.3 for an early metal's d and 0.7 for a metal's p."}, "notes": ["Our DFT code projects the states on free atoms' orbitals, made orthogonal by Löwdin's method, and our own script averages over energy, so counts and shares are approximate.", "A shell's centre is the mean energy of the middle 80% of its filled states, over all its element's atoms, and its marks are the means around their 10% and 90% points. Its count includes its share of the bonds, so a formally empty shell has one too.", "Energies are from the Fermi level, and states are counted down to −17 eV. A shell may have gaps between its marks, so its centre is a mean and needn't be a level. Weight in a distant band can pull a mark far out, and the centre too.", "Densities of states are of both spins, and are converged to about 5%, except beside narrow peaks and in dips. Those at the Fermi level are averaged over about 0.1 eV, so beside a steep edge they take in its tail.", "The rest of the states lies in shells that aren't named, such as most elements' outer s, or in no orbital, as between the atoms. Most metals' empty p shells aren't projected on, so their neighbours' counts and shares take in part of that weight.", "The d shell of Sc is wide enough to take in part of the neighbours' states, so its weight in the filled states and at the Fermi level can be too high.", "These states are calculated without spin–orbit coupling, which would split In 5p."], "values": {"filled_shells": {"Sc 3d": {"electrons_per_atom": 1.7, "centre_eV": -1.38, "lower_mark_eV": -4.8, "upper_mark_eV": -0.4}, "Zr 4d": {"electrons_per_atom": 2.9, "centre_eV": -1.59, "lower_mark_eV": -4.8, "upper_mark_eV": -0.5}, "In 5s": {"electrons_per_atom": 1.2, "centre_eV": -5.37, "lower_mark_eV": -6.0, "upper_mark_eV": -3.9}, "In 5p": {"electrons_per_atom": 2.8, "centre_eV": -1.35, "lower_mark_eV": -3.2, "upper_mark_eV": -0.5}, "B 2p": {"electrons_per_atom": 2.7, "centre_eV": -1.6, "lower_mark_eV": -3.1, "upper_mark_eV": -0.5}}, "states_at_the_fermi_level_per_eV_per_atom": 0.24, "mean_states_per_eV_per_atom_in_ranges_from_the_fermi_level": {"−1.5 to 0 eV": 1.01, "−0.3 to 0 eV": 0.34, "0 to 0.3 eV": 0.26, "0 to 1.5 eV": 0.48}, "shares_at_the_fermi_level_percent": {"Sc 3d": 43, "Zr 4d": 30, "B 2p": 17, "In 5p": 6, "the rest": 4}, "states_at_the_fermi_level_per_eV_per_atom_of_its_element": {"Sc 3d": 0.26, "Zr 4d": 0.37, "In 5s": 0.002, "In 5p": 0.068, "B 2p": 0.21}}, "structure": {"cell": {"a": 4.641, "c": 4.695}, "sites": [["Sc", "2e", 0, 0.5, 0.5], ["Zr", "1a", 0, 0, 0], ["In", "1c", 0.5, 0.5, 0], ["B", "1b", 0, 0, 0.5]], "relaxed_in": "r²SCAN", "starting_structure": "a calculated one from the Alexandria database"}, "ground_state": {"method": "r²SCAN", "program": "our DFT code", "energy_above_hull_meV_per_atom": 75, "magnetic_order": "none"}, "notes_on_the_results": {"notes": ["Within 1.5 eV of the Fermi level the density of states, per eV and atom and averaged over about 0.1 eV, is highest (1.84) at −0.90 eV. It stays above half of that from −1.18 to −0.38 eV. Within 1.5 eV of the Fermi level it is lowest (0.22) at +0.05 eV."]}, "run_times": {"this_property": ["Our DFT code, r²SCAN single point with density of states (5 atoms, 8×8×8 k-mesh, 14×14×14 k-mesh for the density of states): 22 s on 4 vCPUs (AMD EPYC)."]}}